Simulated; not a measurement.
{"guest": "Nb", "face": "hexagonal MoSi₂(10-11)", "about": "Nb in place of Mo, from the face inwards. That bears on whether it gathers at the face of a growing film of MoSi2, or is buried in it. The face was cut from the crystal with a = 4.61, c = 6.60 Å, with Si outermost.", "method": "Plane-wave PAW DFT in VASP 6.6.1, with its usual datasets at 450 eV. rev-vdW-DF2 made the structures, from the proposals of the learned potential PET-MAD. RPBE, BEEF-vdW and r²SCAN+rVV10 are single points on those, with all lengths scaled to each one's own lattice. The face is an ideal one, in a small cell with no other defect, and energies are electronic unless they say otherwise. The slab is Mo18Si40, 10.2 Å thick with its lowest 18 atoms held, in a cell of 0.71 nm² by 23.8 Å. Its k-mesh is 3×3 for structures and 4×4 shifted for energies, which are extrapolated from a Gaussian smearing of 0.2 eV, and have a dipole correction. The slab's runs have no spin, and each state was tested for a magnet from one start in rev-vdW-DF2. Against rev-vdW-DF2's, lengths are +0.5% in RPBE, +0.0% in BEEF-vdW, -0.5% in r²SCAN+rVV10. The guest is counted from solid Nb, and the atom that it replaces from solid Mo, which needn't be in equilibrium with this compound.", "search": "One Mo atom was replaced in each of 4 of its planes. At each site, PET-MAD relaxed 32 starts up to 1.5 Å off the site, and DFT the lowest one or two that stayed within 2.4 Å of it and left the other atoms on theirs. Any structure in which whole planes of the film had slid was set aside, even if lower, since these values are for the unfaulted film. The guest may be lower between the atoms, on top of the face, or where a neighbour has filled the site, none of which is sought here, and nor is any barrier.", "known_errors": ["Our check against measurements, mostly quoted ones, had only lone atoms in pure metals, with no halogen and only two on a lattice site. It added the interstitials' zero-point energies. For the deepest H's energy against the enthalpy of solution in the bulk, in 14 cases (H), rev-vdW-DF2 was off by a mean 0.11 eV (24% of their mean size), and by 21% in the changes between them, which met our mark. The first figure is 42% in RPBE, 52% in BEEF-vdW and 23% in r²SCAN+rVV10. For the face's state against the deepest, beside the enthalpy of segregation, in 15 cases (C, S, Si and H), rev-vdW-DF2 was off by a mean 0.29 eV (23% of their mean size), and by 56% in the changes between them, which missed our mark. The first figure is 25% in RPBE, 25% in BEEF-vdW and 30% in r²SCAN+rVV10. Those on a lattice site were off by 0.70 eV (50%) and 0.75 eV (79%), against measurements that we had marked beforehand as weak.", "In random samples, the differences between a case's states and tops moved by a mean 0.01 eV (1% of their mean size) and at most 0.10 eV, in 174 cases, with two more k-points each way in rev-vdW-DF2. Lone atoms' formation energies then moved by a mean 0.01 eV (1% of their mean size) and at most 0.14 eV, in 171 cases. The Bader charges' grid wasn't tested.", "Our DFT code, a second code with its own datasets, differed on the energies between states and tops by a mean 0.02 eV (1% of their mean size) and at most 0.14 eV, in 122 cases, and in r²SCAN+rVV10 by a mean 0.02 eV (1% of their mean size) and at most 0.15 eV, in 122 cases. It didn't repeat the formation energies.", "On lattice sites, a larger slab moved those differences in rev-vdW-DF2 by a mean 0.11 eV (13% of their mean size) and at most 0.53 eV, in 18 cases, and the formation energies by a mean 0.09 eV (5% of their mean size) and at most 0.59 eV, in 20 cases.", "Between the atoms, a larger slab moved those differences in rev-vdW-DF2 by a mean 0.08 eV (4% of their mean size) and at most 0.37 eV, in 9 cases, and the formation energies by a mean 0.05 eV (4% of their mean size) and at most 0.20 eV, in 9 cases.", "With three times the starts, on the same potential, 1 of 119 states and 1 of 15 tops were new or over 0.05 eV lower."], "sites": [{"site_under_the_outermost_atoms_Å": 1.2, "the_guest_lies": "in the site", "formation_energy_eV": {"rev-vdW-DF2": -0.14, "RPBE": -0.11, "BEEF-vdW": -0.1, "r²SCAN+rVV10": -0.15, "range": "0.05 eV, 40% of their mean size", "signs": "agree"}, "energy_over_that_at_4.6_Å_eV": {"rev-vdW-DF2": 0.05, "RPBE": 0.04, "BEEF-vdW": 0.04, "r²SCAN+rVV10": 0.01, "range": "0.04 eV, of values near zero", "signs": "too near zero to tell"}, "in_rev-vdW-DF2": {"move_off_the_site_Å": 0.13, "height_over_the_clean_face's_outermost_atoms_Å": -1.07, "nearest_neighbours_Å": {"Si": [2.56, 2.58, 2.62, 2.67, 2.68, 2.69, 2.7, 2.77]}, "bader_charge_e": 0.81, "largest_move_of_a_film_atom_Å": 0.1, "it_and_its_neighbours_Å": "Nb 0.00 0.00 -1.07; Si -2.45 -0.73 -0.97; Si -1.07 -0.29 -3.40; Si 1.85 1.77 -0.54; Si 0.07 2.42 -2.20; Si -1.30 2.08 0.01; Si 1.38 -2.01 -2.21; Si 1.38 0.47 -3.35; Si 0.06 -2.53 0.04"}}, {"site_under_the_outermost_atoms_Å": 1.7, "the_guest_lies": "in the site", "formation_energy_eV": {"rev-vdW-DF2": -0.35, "RPBE": -0.31, "BEEF-vdW": -0.29, "r²SCAN+rVV10": -0.37, "range": "0.08 eV, 24% of their mean size", "signs": "agree"}, "energy_over_that_at_4.6_Å_eV": {"rev-vdW-DF2": -0.16, "RPBE": -0.16, "BEEF-vdW": -0.16, "r²SCAN+rVV10": -0.2, "range": "0.04 eV, 24% of their mean size", "signs": "agree"}, "in_rev-vdW-DF2": {"move_off_the_site_Å": 0.13, "height_over_the_clean_face's_outermost_atoms_Å": -1.54, "nearest_neighbours_Å": {"Si": [2.61, 2.62, 2.63, 2.65, 2.67, 2.68, 2.71, 2.71, 2.84]}, "bader_charge_e": 0.81, "largest_move_of_a_film_atom_Å": 0.1, "it_and_its_neighbours_Å": "Nb 0.00 0.00 -1.54; Si 2.51 -0.43 -0.97; Si -1.83 -1.75 -2.20; Si 1.31 -1.98 -2.69; Si -1.80 0.72 -3.36; Si 1.28 1.73 0.05; Si -1.42 2.05 -0.57; Si -0.06 -2.51 -0.54; Si -0.02 2.44 -2.72; Si 1.36 0.40 -4.01"}}, {"site_under_the_outermost_atoms_Å": 2.4, "the_guest_lies": "in the site", "formation_energy_eV": {"rev-vdW-DF2": 0.0, "RPBE": 0.05, "BEEF-vdW": 0.06, "r²SCAN+rVV10": 0.03, "range": "0.06 eV, of values near zero", "signs": "too near zero to tell"}, "energy_over_that_at_4.6_Å_eV": {"rev-vdW-DF2": 0.19, "RPBE": 0.2, "BEEF-vdW": 0.19, "r²SCAN+rVV10": 0.2, "range": "0.01 eV, 5% of their mean size", "signs": "agree"}, "in_rev-vdW-DF2": {"move_off_the_site_Å": 0.06, "height_over_the_clean_face's_outermost_atoms_Å": -2.32, "nearest_neighbours_Å": {"Si": [2.54, 2.56, 2.61, 2.64, 2.65, 2.68, 2.71, 2.73, 2.77, 2.78], "Mo": [3.12, 3.15, 3.16, 3.18]}, "bader_charge_e": 0.76, "largest_move_of_a_film_atom_Å": 0.1, "it_and_its_neighbours_Å": "Nb 0.00 0.00 -2.32; Si -1.08 -1.55 -4.01; Si -2.48 0.52 -2.71; Si 2.49 0.76 -2.20; Si 1.35 -1.97 -3.42; Si 1.42 0.39 -4.52; Si 1.16 0.31 0.08; Si -1.23 -0.23 0.08; Si 0.03 2.49 -3.43; Si -1.30 2.03 -0.95; Si 0.03 -2.39 -0.91; Mo -1.06 0.90 -5.12; Mo 2.42 -1.67 -1.19; Mo 1.10 2.75 -1.21; Mo -2.43 -1.94 -1.67"}}, {"site_under_the_outermost_atoms_Å": 4.6, "the_guest_lies": "in the site", "formation_energy_eV": {"rev-vdW-DF2": -0.19, "RPBE": -0.15, "BEEF-vdW": -0.13, "r²SCAN+rVV10": -0.16, "range": "0.06 eV, 38% of their mean size", "signs": "agree"}, "in_rev-vdW-DF2": {"move_off_the_site_Å": 0.03, "height_over_the_clean_face's_outermost_atoms_Å": -4.54, "nearest_neighbours_Å": {"Si": [2.57, 2.6, 2.61, 2.62, 2.67, 2.68, 2.71, 2.72, 2.76, 2.76], "Mo": [3.16, 3.16]}, "bader_charge_e": 0.76, "largest_move_of_a_film_atom_Å": 0.05, "it_and_its_neighbours_Å": "Nb 0.00 0.00 -4.54; Si 1.79 1.75 -4.00; Si -2.48 -0.76 -4.51; Si -1.10 -0.28 -6.89; Si 1.74 -0.66 -2.69; Si -0.04 -2.38 -3.32; Si 0.05 2.41 -5.70; Si 1.32 0.45 -6.86; Si 1.37 -2.04 -5.70; Si -1.39 -0.42 -2.20; Si -1.38 2.07 -3.33; Mo -1.11 -2.73 -5.66; Mo -2.44 1.67 -5.66"}}], "run_times": ["rev-vdW-DF2 single points on a crystal at several volumes in VASP, 3 runs (1 to 9 atoms): 353 to 502 s each on 16 vCPUs (AMD EPYC, Intel Xeon).", "RPBE single points on a crystal at several volumes in VASP, 3 runs (1 to 9 atoms): 25 to 166 s each on 16 vCPUs (AMD EPYC, Intel Xeon).", "BEEF-vdW single points on a crystal at several volumes in VASP, 3 runs (1 to 9 atoms): 380 to 733 s each on 16 vCPUs (AMD EPYC).", "r²SCAN+rVV10 single points on a crystal at several volumes in VASP, 3 runs (1 to 9 atoms): 94 to 584 s each on 16 vCPUs (AMD EPYC).", "a search with the learned potential PET-MAD, 5 runs (58 atoms): 42 to 69 s each on 16 vCPUs (AMD EPYC).", "rev-vdW-DF2 relaxation of a slab in VASP, with the learned potential PET-MAD choosing the steps, 7 runs (58 atoms): 481 to 728 s each on 16 vCPUs (AMD EPYC, Intel Xeon).", "rev-vdW-DF2 single point on a slab in VASP, with Bader's charges by critic2, 5 runs (58 atoms): 403 to 532 s each on 16 vCPUs (AMD EPYC).", "RPBE, BEEF-vdW and r²SCAN+rVV10 single points on a slab in VASP, 5 runs (58 atoms): 1,353 to 2,744 s each on 16 vCPUs (AMD EPYC).", "rev-vdW-DF2 test for spin in VASP, 5 runs (58 atoms): 748 to 4,474 s each on 16 vCPUs (AMD EPYC)."]}